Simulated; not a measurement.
{"subject": "Diffusion of one Pt adatom on Al(111) under 1.5% of biaxial tension", "series": ["Adatoms on Al(111) under 1.5% of biaxial tension, in which the adatom changes", "Pt adatoms on Al(111), under strain, in which the biaxial strain changes"], "substrate": "The cell has Al₆₄ and one adatom, in 11.45 × 11.45 Å at 60°, and is 22.4 Å high. It was cut from the fcc crystal (a = 3.990 Å in r²SCAN+rVV10), with close-packed rows along x, and its lowest 32 atoms are held. The clean slab was relaxed in each semilocal method, also from one random shake, which found nothing lower by over 0.02 eV. No other reconstruction was tried, whatever the real face does.", "method": {"r²SCAN+rVV10": "Plane-wave PAW in the DFT code, with a cutoff of 570 eV (the middle of a smooth one), 3 × 3 k-points centred on Γ, Gaussian smearing of 0.15 eV extrapolated to zero, and a dipole correction. Sites and saddles were run without spin, unless a test of each found a lower magnetic state. Each site and saddle is converged to 0.03 eV/Å on DFT's own forces, and each saddle's DFT curvature along its path is negative or nearly zero, unless a doubt says otherwise. Forces had an SCF tolerance of 1e-6 eV an atom, which is looser than the default. Each energy had the default, and the program's search for lower electronic states.", "PBEsol": "Converged in the same way at its own lattice constant (+0.6%), with a cutoff of 420 eV. It had a search of its own, from r²SCAN+rVV10's paths.", "RPBE": "Converged in the same way at its own lattice constant (+1.9%), with a cutoff of 420 eV. Its points began at r²SCAN+rVV10's, and it had no search of its own for other sites or paths.", "search": "The learned potential PET-MAD-S v1.6.0, corrected to this case's 27 r²SCAN+rVV10 points, proposed the structures. From 6 unlike places it found 3 sites and traced 2 paths between sites, and 6 exchanges with one surface atom, of which DFT followed the lowest if it came within about 0.6 eV of the hops. Every energy here is DFT's, but which sites a saddle joins, and the stability of each point in other directions, rest on that corrected potential.", "left_out": "The energies have no zero-point or thermal part, and no spin–orbit coupling. The cell is neutral, and the surface has no defects but those named."}, "known_errors": ["No measurement on a strained, capped, alloyed or partly covered metal was compared. Against 87 measured barriers on flat faces, mostly of metals, r²SCAN+rVV10's median error is 26% (0.08 eV), more often too high than too low, which misses our mark of 20%. Between cases that share an adatom or a substrate and differ by over 0.1 eV, it has the right order in 169 of 186 pairs, with a mean error of 47% of the mean difference. The measurements have errors too, and those of different laboratories sometimes differ severalfold. On the 67 that all three have, the median errors are 25% in r²SCAN+rVV10, 26% in PBEsol and 19% in RPBE.", "Against 26 measured adsorption energies of metal atoms, nearly all on metals, r²SCAN+rVV10's median error is 26% (0.53 eV; always guessing the measured median gives 15%), and it binds too strongly in 21. That misses our mark of 10%.", "A harder search from other starts, begun on another potential, was made for 24 random cases of this sort. It changed none of 31 barriers by over 0.03 eV, and 2 more had a value in only one of the searches. Rearranged structures are only met by chance, and it met one over 0.1 eV below the usual search's lowest in 1 of those cases. In one its lowest site was 1.6 eV (20%) higher.", "In 15 random cases on flat metals, two more layers with a finer k-mesh and more vacuum changed barriers by a mean of 0.01 eV (2% of their mean size) and at most 0.03 eV, and adsorption energies by a mean of 0.04 eV (1% or less of their mean size) and at most 0.14 eV. In 1 case the larger cell gave no barrier. In one more the two cells' lowest sites were unlike structures, 2.8 eV apart.", "In 11 random cases on flat metals, a wider cell changed barriers by a mean of 0.01 eV (3% of their mean size) and at most 0.07 eV, and adsorption energies by a mean of 0.04 eV (1% of their mean size) and at most 0.11 eV. In one more the two cells' lowest sites were unlike structures, 1.1 eV apart."], "meanings": "An adsorption energy is from the clean slab and the free atom, and is negative where the atom binds. A barrier for hopping is the highest saddle on the lowest route that was found from the adatom's lowest site to a copy of it, less that site's energy. A structure counts as rearranged, and not as a site, if an atom of the slab has left its place, or if the adatom lies over 2 Å below where it would touch the slab from above (by covalent radii). In an exchange the adatom takes a surface atom's place, and that atom becomes the adatom. Its barrier also counts from the lowest site.", "doubts": ["Some of these results are doubtful; see the notes after them."], "energies_eV": {"barrier for hopping, in the easiest direction": {"r²SCAN+rVV10": 0.075, "PBEsol": 0.085, "RPBE": 0.086}, "barrier for exchange with a surface atom": {"r²SCAN+rVV10": 0.24, "PBEsol": 0.123, "RPBE": 0.212}, "adsorption energy": {"r²SCAN+rVV10": -6.509, "PBEsol": -6.861, "RPBE": -5.743}, "energy after an exchange, from the adatom's lowest site": {"r²SCAN+rVV10": -0.908}, "adsorption energy in the rearranged structure": {"r²SCAN+rVV10": -7.224}}, "agreement_between_methods": ["The barrier for hopping spans 0.011 eV among these 3 methods, or 13% of their mean size.", "The adsorption energy spans 1.118 eV among these 3 methods, or 18% of their mean size.", "Of the easiest hop and exchange, the easiest hop is lower in r²SCAN+rVV10, PBEsol and RPBE.", "They agree on the sign of each energy that more than one of them gives."], "rates_per_second": {"about": "At 25, 100, 250 and 400 °C, for crossing one copy of that saddle from the site that its barrier counts from, by transition-state theory with no tunnelling or recrossing. The prefactors haven't been checked against measurements, and an error of 0.1 eV in a barrier changes a rate 49-fold at 25 °C and 5.6-fold at 400 °C.", "hopping, in the easiest direction": {"prefactor": "6.2e12, 7.8e12, 1.1e13, 1.4e13 (assumed to be kT/h, so these rates may be tenfold off or more)", "note": "The barrier is under 3 kT from 25 °C in r²SCAN+rVV10, and from 100 °C in PBEsol and RPBE. The motion is then no longer by separate hops, and the rate is only a scale.", "r²SCAN+rVV10": "3.4e11, 7.5e11, 2.1e12, 3.8e12", "PBEsol": "2.3e11, 5.5e11, 1.7e12, 3.2e12", "RPBE": "2.2e11, 5.4e11, 1.6e12, 3.2e12", "fastest_over_slowest": "1.5, 1.4, 1.3, 1.2"}, "exchange with a surface atom": {"prefactor": "6.2e12, 7.8e12, 1.1e13, 1.4e13 (assumed to be kT/h, so these rates may be tenfold off or more)", "note": "The barrier is under 3 kT from 250 °C in PBEsol. The motion is then no longer by separate hops, and the rate is only a scale.", "r²SCAN+rVV10": "5.5e8, 4.5e9, 5.3e10, 2.2e11", "PBEsol": "5.2e10, 1.7e11, 7.1e11, 1.7e12", "RPBE": "1.6e9, 1.1e10, 9.9e10, 3.6e11", "fastest_over_slowest": "95, 38, 13, 7.5"}}, "routes_in_r²SCAN+rVV10": {"barrier for hopping, in the easiest direction": "Routes of this height span the whole plane. On the corrected potential one of them has 4 moves, of 0.8, 0.9, 0.9 and 0.8 Å, and advances by (2.9, 0.0) Å.", "barrier for exchange with a surface atom": "On the corrected potential the Al atom that is pushed out ends 1.7 Å from where the adatom was."}, "sites_and_saddles_in_r²SCAN+rVV10": {"lowest site": {"place": "an fcc hollow (above no atom of the second layer)", "nearest_neighbours_A": "3 Al at 2.36", "height_over_the_clean_slab's_outermost_atom_A": 1.59, "most_displaced_atom_of_the_slab": "Al, by 0.17 Å", "adatom's_Bader_charge_e": -1.98, "adatom's_Hirshfeld_moment_muB": 0.0, "change_in_the_work_function_eV": 0.04, "atoms_around_the_adatom_A": "Pt 0.00 0.00 0.00; Al 0.00 1.80 -1.52; Al 1.56 -0.90 -1.52; Al -1.56 -0.90 -1.52; Al 2.88 1.66 -1.60; Al 0.00 -3.33 -1.60; Al -2.89 1.66 -1.60; Al 1.42 0.82 -3.83; Al 0.00 -1.64 -3.83; Al -1.42 0.82 -3.83"}, "saddle of the hop": {"energy_over_the_lowest_site_eV": 0.075, "place": "0.3 Å from an hcp hollow (above an atom of the second layer)", "nearest_neighbours_A": "2 Al at 2.33, 1 Al at 2.40", "height_over_the_clean_slab's_outermost_atom_A": 1.43, "most_displaced_atom_of_the_slab": "Al, by 0.30 Å", "adatom's_Bader_charge_e": -2.16, "adatom's_Hirshfeld_moment_muB": 0.0, "change_in_the_work_function_eV": 0.11, "adatom's_rough_share_of_the_motion_along_the_path": 0.47, "atoms_around_the_adatom_A": "Pt 0.00 0.00 0.00; Al 1.72 0.57 -1.46; Al -1.72 0.57 -1.45; Al 0.00 -2.02 -1.29; Al 0.00 2.86 -1.30; Al 0.00 -0.32 -3.68; Al 2.93 -2.02 -1.43; Al -2.93 -2.02 -1.43"}, "saddle of the exchange": {"energy_over_the_lowest_site_eV": 0.24, "nearest_neighbours_A": "1 Al at 2.30, 1 Al at 2.32, 1 Al at 2.33, 1 Al at 2.56", "height_over_the_clean_slab's_outermost_atom_A": 0.72, "most_displaced_atom_of_the_slab": "Al, by 0.99 Å, with its neighbours 1 Pt at 2.30, 1 Al at 2.49, 1 Al at 2.50 Å", "adatom's_Hirshfeld_moment_muB": 0.0, "change_in_the_work_function_eV": 0.12, "adatom's_rough_share_of_the_motion_along_the_path": 0.11, "atoms_around_the_adatom_A": "Pt 0.00 0.00 0.00; Al -0.01 -2.30 -0.12; Al 1.85 1.28 -0.60; Al -1.85 1.27 -0.60; Al 0.00 0.10 -2.55; Al 2.66 -1.45 -0.63; Al -2.68 -1.45 -0.63; Al 0.00 3.49 -0.72; Al 1.39 -2.34 -2.95; Al -1.40 -2.34 -2.95; Al 2.83 0.13 -2.98; Al -2.84 0.13 -2.98"}, "end of the exchange": {"energy_over_the_lowest_site_eV": -0.908, "nearest_neighbours_A": "1 Al at 2.44, 2 Al at 2.48, 2 Al at 2.51, 2 Al at 2.73, 1 Al at 2.78", "height_over_the_clean_slab's_outermost_atom_A": -0.34, "most_displaced_atom_of_the_slab": "Al, by 1.74 Å, with its neighbours 1 Pt at 2.44, 2 Al at 2.60 Å", "place": "in the place of the atom that it pushed out", "adatom's_Bader_charge_e": -4.03, "adatom's_Hirshfeld_moment_muB": 0.0, "change_in_the_work_function_eV": 0.0, "atoms_around_the_adatom_A": "Pt 0.00 0.00 0.00; Al -1.49 -0.86 1.73; Al 2.43 -0.32 0.34; Al 0.94 2.27 0.34; Al 0.89 -1.20 -2.01; Al -0.59 1.38 -2.01; Al 0.64 -2.62 0.36; Al -1.96 1.86 0.37; Al -1.95 -1.13 -1.62; Al 2.30 1.33 -1.96; Al -2.24 -3.02 0.49; Al -3.74 -0.42 0.49; Al -0.64 -3.63 -1.92; Al -3.46 1.27 -1.92"}, "other site 1": {"energy_over_the_lowest_site_eV": 0.054, "place": "an hcp hollow (above an atom of the second layer)", "nearest_neighbours_A": "3 Al at 2.35", "height_over_the_clean_slab's_outermost_atom_A": 1.48, "most_displaced_atom_of_the_slab": "Al, by 0.21 Å", "adatom's_Bader_charge_e": -2.1, "adatom's_Hirshfeld_moment_muB": 0.0, "change_in_the_work_function_eV": 0.09, "atoms_around_the_adatom_A": "Pt 0.00 0.00 0.00; Al 1.60 0.93 -1.44; Al -1.61 0.92 -1.44; Al 0.00 -1.85 -1.44; Al 0.00 3.34 -1.46; Al 2.89 -1.67 -1.46; Al -2.90 -1.67 -1.46; Al 0.00 0.00 -3.73"}, "rearranged structure": {"energy_over_the_lowest_site_eV": -0.715, "nearest_neighbours_A": "1 Al at 2.54, 1 Al at 2.58, 1 Al at 2.61, 1 Al at 2.62, 1 Al at 2.65, 1 Al at 2.77, 1 Al at 2.80, 1 Al at 2.87, 1 Al at 2.93", "height_over_the_clean_slab's_outermost_atom_A": -0.36, "most_displaced_atom_of_the_slab": "Al, by 2.50 Å, with its neighbours 1 Al at 2.57, 1 Pt at 2.62, 1 Al at 2.70, 1 Al at 2.72, 1 Al at 2.77, 1 Al at 2.81, 1 Al at 2.87, 1 Al at 2.93 Å", "adatom's_Bader_charge_e": -3.33, "adatom's_Hirshfeld_moment_muB": 0.0, "change_in_the_work_function_eV": 0.1, "atoms_around_the_adatom_A": "Pt 0.00 0.00 0.00; Al -1.39 -0.76 -1.98; Al 1.51 -0.76 -1.95; Al 0.03 1.72 -1.96; Al 1.33 2.23 0.34; Al -1.28 -2.29 0.31; Al -2.75 0.09 0.30; Al 1.49 -2.35 0.30; Al -1.43 2.47 0.32; Al 2.91 0.01 0.33; Al 0.08 -3.26 -1.96; Al -2.84 1.74 -1.95; Al 2.94 1.74 -1.91"}}, "in_the_other_searches": {"PBEsol": {"lowest site": {"place": "a bridge", "nearest_neighbours_A": "2 Al at 2.33, 1 Al at 2.54, 1 Al at 2.58", "size_of_the_adatom's_moment_muB": 0.0}, "saddle of the easiest hop": {"place": "0.2 Å from an hcp hollow (above an atom of the second layer)", "nearest_neighbours_A": "2 Al at 2.34, 1 Al at 2.38", "size_of_the_adatom's_moment_muB": 0.0}}}, "clean_surface": {"work_function_eV": {"r²SCAN+rVV10": 4.07, "PBEsol": 4.03, "RPBE": 3.89}}, "free_atom": {"moment_muB": {"r²SCAN+rVV10": 2.0, "PBEsol": 2.0, "RPBE": 2.0}, "has_fractional_occupations_in": ["PBEsol"]}, "notes_on_the_results": {"doubts": ["The search met a structure in which the atom has gone beneath the surface, or displaced or reacted with its atoms, and which is 0.71 eV lower in r²SCAN+rVV10 and 0.73 eV lower in PBEsol. So any barriers are those of a metastable adatom, and the barrier to that structure, which wasn't calculated, may be lower."]}, "run_times": ["r²SCAN+rVV10 relaxation of a bulk metal in the DFT code (1 atoms): 7 s on 8 vCPUs (AMD EPYC).", "r²SCAN+rVV10 relaxation of a clean slab (64 atoms): 76 s on 16 vCPUs (AMD EPYC).", "search for sites and paths on the learned potential PET-MAD-S v1.6.0 (65 atoms): 401 s on 8 vCPUs (AMD EPYC).", "r²SCAN+rVV10 single points that steer the search in the DFT code, 5 runs (65 atoms): 11 to 14 s each on one H100.", "search for sites and paths on the learned potential PET-MAD-S v1.6.0, corrected to the DFT points so far, 7 runs (65 atoms): 313 to 630 s each on 8 vCPUs (AMD EPYC, Intel Xeon).", "r²SCAN+rVV10 points that settle a minimum, and its search for lower states, in the DFT code, 5 runs (65 atoms): 28 to 45 s each on one H100.", "r²SCAN+rVV10 points that settle a saddle, and its search for lower states, in the DFT code, 3 runs (65 atoms): 34 to 67 s each on one H100.", "r²SCAN+rVV10 single point of a clean slab, with the search for lower states, in the DFT code (64 atoms): 19 s on one H100.", "r²SCAN+rVV10 states of a free atom in the DFT code (1 atoms): 323 s on 8 vCPUs (AMD EPYC).", "PBEsol relaxation of a bulk metal in the DFT code (1 atoms): 5 s on 8 vCPUs (AMD EPYC).", "PBEsol relaxation of a clean slab, 2 runs (64 atoms): 25 to 54 s each on 16 vCPUs (AMD EPYC, Intel Xeon).", "PBEsol single point of a clean slab, with the search for lower states, in the DFT code (64 atoms): 54 s on 16 vCPUs (AMD EPYC).", "PBEsol states of a free atom in the DFT code (1 atoms): 16 s on 8 vCPUs (AMD EPYC).", "PBEsol points that settle a minimum, and its search for lower states, in the DFT code, 5 runs (65 atoms): 20 to 40 s each on one H100.", "PBEsol points that settle a saddle, and its search for lower states, in the DFT code, 4 runs (65 atoms): 22 to 30 s each on one H100.", "PBEsol single points that steer the search in the DFT code, 2 runs (65 atoms): 7 to 12 s each on one H100.", "RPBE relaxation of a bulk metal in the DFT code (1 atoms): 6 s on 8 vCPUs (AMD EPYC).", "RPBE relaxation of a clean slab, 2 runs (64 atoms): 21 to 111 s each on 16 vCPUs (Intel Xeon).", "RPBE single point of a clean slab, with the search for lower states, in the DFT code (64 atoms): 103 s on 16 vCPUs (Intel Xeon).", "RPBE states of a free atom in the DFT code (1 atoms): 24 s on 8 vCPUs (AMD EPYC).", "RPBE points that settle a minimum, and its search for lower states, in the DFT code, 3 runs (65 atoms): 20 to 25 s each on one H100.", "RPBE points that settle a saddle, and its search for lower states, in the DFT code, 3 runs (65 atoms): 20 to 33 s each on one H100."]}